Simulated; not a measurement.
{"property": "capture of carriers at a defect's level", "host": "Hf₀.₅Zr₀.₅O₂ in hafnia's polar orthorhombic form, with Hf and Zr in alternate (001) planes", "formula": "HfZrO4", "space_group": "Pc", "defect": "C on a site of O next to La on a site of Hf", "symbol": "C_O–La_Hf", "level": "(-2/-3)", "series": ["Capture at the levels of C_O–La_Hf in Hf₀.₅Zr₀.₅O₂ in hafnia's polar orthorhombic form, with Hf and Zr in alternate (001) planes", "Capture at the (-2/-3) level of C_O in Hf₀.₅Zr₀.₅O₂ in hafnia's polar orthorhombic form, with Hf and Zr in alternate (001) planes, alone and with a neighbouring defect", "Capture at the (-2/-3) level of La_Hf in Hf₀.₅Zr₀.₅O₂ in hafnia's polar orthorhombic form, with Hf and Zr in alternate (001) planes, alone and with a neighbouring defect"], "method": "Every value is calculated by DFT, and not measured, in our plane-wave PAW DFT code. Each is under its method's name: the screened hybrid HSE06; DD-r²SCAN, which is r²SCAN with a share of 1/ε∞ = 0.205 of unscreened exact exchange; the middle-range hybrid HISS; or plain r²SCAN, whose gap is too narrow. The cell has 144 sites, on r²SCAN's lattice, with one mean-value k-point and smooth cutoffs centred on 510 eV (HSE06 and HISS) and 540 eV (DD-r²SCAN and r²SCAN). Each charge's start came from a search of many sites, shapes and spins in r²SCAN and HSE06, on an earlier build. HSE06 relaxed those starts. To find two states that a downhill path joins, one charge's structure is then given the other charge and relaxed. Each method relaxed both states at those spins, and followed each along the line through the minima, with closed shells kept unpolarised. Lower electronic states were searched for at both minima's structures, and not at the other points. The points take a looser SCF tolerance than the default, which moved a test's energy by under 0.2 meV. Where the carrier leaves its orbital on the defect, the difference of the two curves is extended as a straight line. Levels have Kumagai and Oba's correction (Phys. Rev. B 89, 195205), and count from that method's own band edges. The ions beyond the cell are added, as a second vibration that a point charge displaces, to the relaxation energies, Huang–Rhys factors, light, barriers and cross-sections. Cross-sections follow Alkauskas, Yan and Van de Walle (Phys. Rev. B 90, 075202), on each method's anharmonic curves. All take HSE06's electron–phonon coupling with the bands within 26 meV of the edge, uncorrected for the cell's charge, and a point charge's Sommerfeld factor at HSE06's harmonic mean mass. That analysis is by our own code. There is no spin–orbit coupling, dispersion term, vibrational entropy or narrowing of the gap by vibrations.", "lab_check": {"result": "This kind missed most of the marks that were set before it was compared with measurements. Only its levels passed. The figures are HSE06's, mostly for Si, Ge and GaN, and no gate oxide or silicon nitride was checked.", "levels": "Passed in HSE06 and DD-r²SCAN, and missed in the other two. 55 of 57 were found, and missed by 0.13 eV on average (10% of the gap), and by up to 0.67. DD-r²SCAN's missed by 0.13, HISS's by 0.18 and r²SCAN's by 0.28. Differences within a host missed by 0.14 eV, which is 90% of their mean size, though those over 0.2 eV had the right sign in 93% of pairs. The only three in oxides (Ga₂O₃ and ZnO) were all about 0.4 eV too shallow (34 to 71% of their depth). HSE06's gaps of GaN and AlN are 8% too narrow, and the other hybrids' 5 to 16% too wide. Oxides' gaps may be further off.", "relaxation_energies": "Missed. 20 were too large by 0.17 eV on average (53% of the measured mean), as an offset and not a factor, and the other hybrids' were larger still. In GaN about 0.07 eV of that comes from how the measured ones are defined. Changes within a host were good to 28%, and those over 0.1 eV had the right sign in 96% of pairs. Ten phonon energies were 37% too low, largely as they leave out the ions beyond the cell.", "light": "Missed. All 16 energies were too low, by 0.45 eV on average (17%; DD-r²SCAN's missed by 12% and HISS's by 11%) and by up to 1.3 in ZnO, though changes over 0.2 eV within a host all had the right sign. Ten widths in GaN were within 11% on average, but their order was unreliable.", "cross_sections": "Missed badly. 30 of 44 got a value. The 16 that release under three times their relaxation energy were off by a median factor of 10, and by up to 10⁵. The other 14 were off by a median factor of about 6,000, and by up to 10¹⁰ or more, nearly all too low, as were all 7 at attractive centres.", "barriers": "Missed. The cross-sections' own had a value for only 11, which missed by 0.02 eV on average, or as much as their size. Of the 16 classical barriers on the curves, 8 were under 0.1 eV, and the rest were 0.12 to 2.3 eV. So a high barrier or a small cross-section here doesn't show that the real capture is slow."}, "known_error": "A random sample, of 69 levels of 25 defects, was repeated in HSE06 in a cell about twice as large, at one k-point. In gaps over 2 eV the levels moved by 0.3% of the gap on average, the relaxation energies by 1.5% of their mean and the barriers by 5% of theirs. In narrower gaps those were 1.3%, 7% and 27%, the last mostly in a few cases. Cross-sections typically moved under twofold, but at worst by over 10⁵ (in Ge). By the later, fuller set of those repeats, about one in nine distances between the minima, and one in seven Huang–Rhys factors, moved by 10% or more. Searching 26 crossings in all coordinates changed their barriers by about 20% of their mean, and lowered 5 by over 0.1 eV. In a small cell, VASP's HSE06 repeated 172 sums of the two relaxation energies to 0.3% of their mean in the wider gaps, and to 0.5% in the narrower. In one more it ended in another electronic state, and was 55% higher. A barrier that rests on an extended curve is rough. Searching 61 defects again, with three times the random moves, found a lower state at 7 of their 183 stable charges (4%).", "definitions": "Q is the mass-weighted distance along the straight line from the higher charge's minimum (x = 0) to the lower's (x = 1). A charge's relaxation energy is its energy at the other's structure above its own minimum. Its phonon energy is from the cell's curvature along Q about that minimum, and its Huang–Rhys factor counts the phonons in its relaxation. A barrier on the curves is the least classical energy at which the two states meet, with the carrier at its band's edge. Tunnelling or a crossing off the line can make a real activation energy far lower, and a repulsive centre's field adds to it. Marcus's is (released − λ)²/4λ, for the mean relaxation energy λ, where the two are within twofold. A capture is inverted if it releases more than the final charge's relaxation energy. Light's energies are vertical ones, between the level and that band's edge. They're given where they lie in the gap and both charges keep the carrier on the defect, and don't show that it glows. A width is at half height, for a Gaussian. It takes one vibration along the line for all those in the cell, and so is narrower than they would give wherever soft and stiff ones both take part. A cross-section is for direct capture by many phonons alone, into one final structure, and is the coefficient over √(3kT/m), with the density-of-states mass. It leaves out capture through excited or hydrogen-like states, other vibrations, Auger capture and light, so a real one can be far larger. The carrier is taken to be in its band, though many oxides trap holes by themselves. A host's atom between the sites, with an empty site beside it, has sometimes just swung aside by about 1 Å, with its bonds whole. A small v is a vacancy.", "notes_with_values_in_HSE06_unless_they_name_another_method": ["In this host HSE06 traps a hole with no defect, about 0.35 eV from its band's edge. So a defect binds one only by as much as its level is deeper than that.", "Some of these results are doubtful; see the notes after them."], "band_gap_eV": {"HSE06": 5.62, "DD-r²SCAN": 6.33, "HISS": 6.49, "r²SCAN": 4.47}, "level_above_valence_band_eV": {"HSE06": 3.69, "DD-r²SCAN": 4.17, "HISS": 4.47, "r²SCAN": 2.96}, "distance_between_the_minima_u½Å": {"HSE06": 2.39, "DD-r²SCAN": 2.39, "HISS": 2.41, "r²SCAN": 2.32}, "longest_move_of_an_atom_Å": {"HSE06": 0.11, "DD-r²SCAN": 0.11, "HISS": 0.11, "r²SCAN": 0.11}, "part_of_each_relaxation_energy_from_ions_beyond_the_cell_eV": 0.29, "states": [{"charge": -2, "net_spin_μB": 1, "structure_in_HSE06": "One C lies on a 4-fold site of O, with 1 Hf at 2.16 Å, 2 Zr at 2.19 to 2.21 Å, 1 La at 2.39 Å and 5 O at 2.55 to 2.76 Å. One La lies on a 7-fold site of Hf, with 7 O at 2.25 to 3.02 Å and 1 C at 2.39 Å. Those two atoms are 2.39 Å apart.", "relaxation_energy_eV": {"HSE06": 0.94, "DD-r²SCAN": 0.97, "HISS": 1.01, "r²SCAN": 0.88}, "phonon_energy_meV": {"HSE06": 30, "DD-r²SCAN": 31, "HISS": 32, "r²SCAN": 30}, "Huang_Rhys_factor": {"HSE06": 25.0, "DD-r²SCAN": 25.0, "HISS": 26.0, "r²SCAN": 23.0}}, {"charge": -3, "net_spin_μB": 0, "structure_in_HSE06": "One C lies on a 4-fold site of O, with 2 Zr at 2.07 to 2.11 Å, 1 Hf at 2.08 Å, 1 La at 2.40 Å and 1 O at 2.59 Å. One La lies on a 7-fold site of Hf, with 7 O at 2.28 to 3.03 Å and 1 C at 2.40 Å. Those two atoms are 2.40 Å apart.", "relaxation_energy_eV": {"HSE06": 0.91, "DD-r²SCAN": 0.94, "HISS": 0.98, "r²SCAN": 0.85}, "phonon_energy_meV": {"HSE06": 31, "DD-r²SCAN": 32, "HISS": 33, "r²SCAN": 31}, "Huang_Rhys_factor": {"HSE06": 23.0, "DD-r²SCAN": 24.0, "HISS": 25.0, "r²SCAN": 22.0}}], "electron_capture": {"reaction": "C_O–La_Hf(-2) + e⁻ → C_O–La_Hf(-3)", "centre": "repulsive", "energy_released_eV": {"HSE06": 1.93, "DD-r²SCAN": 2.16, "HISS": 2.03, "r²SCAN": 1.51}, "Marcus's_barrier_eV": {"HSE06": 0.27, "DD-r²SCAN": 0.38, "HISS": 0.27, "r²SCAN": 0.12}, "emitted_light_eV": {"HSE06": 1.02, "DD-r²SCAN": 1.22, "HISS": 1.05, "r²SCAN": 0.66}, "its_width_at_0_K_eV": {"HSE06": 0.48, "DD-r²SCAN": 0.48, "HISS": 0.49, "r²SCAN": 0.47}, "absorbed_light_that_frees_the_carrier_eV": {"HSE06": 2.87, "DD-r²SCAN": 3.13, "HISS": 3.04, "r²SCAN": 2.39}, "direct_multiphonon_cross_section_at_300_K_cm²": {"HSE06": 1e-23, "DD-r²SCAN": "under 1e-24", "HISS": 9.9e-24, "r²SCAN": 3.9e-22}, "in_HSE06": {"coupling_eV_per_u½Å": 0.0012, "coupling_taken_at": "C_O–La_Hf(-3)", "Sommerfeld_factor_at_300_K": 0.0004, "coefficient_at_300_K_cm³_per_s": 8.9e-17, "cross_section_cm²": {"150 K": "under 1e-24", "450 K": 1.1e-22}, "its_activation_energy_near_300_K_eV": 0.15}}, "hole_capture": {"reaction": "C_O–La_Hf(-3) + h⁺ → C_O–La_Hf(-2)", "centre": "attractive", "energy_released_eV": {"HSE06": 3.69, "DD-r²SCAN": 4.17, "HISS": 4.47, "r²SCAN": 2.96}, "barrier_on_the_curves_eV": {"DD-r²SCAN": "over 2.5", "HISS": "over 2.5"}, "Marcus's_barrier_eV": {"HSE06": 2.06, "DD-r²SCAN": "over 2.5", "HISS": "over 2.5", "r²SCAN": 1.27}, "emitted_light_eV": {"HSE06": 2.75, "DD-r²SCAN": 3.2, "HISS": 3.46, "r²SCAN": 2.08}, "its_width_at_0_K_eV": {"HSE06": 0.5, "DD-r²SCAN": 0.5, "HISS": 0.52, "r²SCAN": 0.48}, "absorbed_light_that_frees_the_carrier_eV": {"HSE06": 4.6, "DD-r²SCAN": 5.11, "HISS": 5.45, "r²SCAN": 3.81}, "doubts_on_the_cross_section": "In HSE06 the capture releases over three times its relaxation energy, where one vibration gives far too little, and other routes usually take over. An attractive centre often captures much faster through its hydrogen-like states.", "direct_multiphonon_cross_section_at_300_K_cm²": {"HSE06": "under 1e-24", "DD-r²SCAN": "under 1e-24", "HISS": "under 1e-24", "r²SCAN": "under 1e-24"}, "in_HSE06": {"coupling_eV_per_u½Å": 0.0054, "coupling_taken_at": "C_O–La_Hf(-2)", "Sommerfeld_factor_at_300_K": 27.0}}, "agreement_between_methods": {"the_level_lies": {"in the gap's upper half": "HSE06, DD-r²SCAN, HISS and r²SCAN"}, "the_lower_barrier_on_the_curves_is": {"the electron's": "HSE06, DD-r²SCAN, HISS and r²SCAN"}, "the_electron's_capture_is": {"inverted": "HSE06, DD-r²SCAN, HISS and r²SCAN"}, "the_hole's_capture_is": {"inverted": "HSE06, DD-r²SCAN, HISS and r²SCAN"}, "range_of_λ_among_the_hybrids_as_percent_of_its_mean": 7}, "atoms_in_HSE06": {"orbital_that_takes_the_carrier": "By Löwdin's projections at x = 0.5 and one k-point, which can make like atoms differ, it has 48% on C1 (mostly p), 11% on La1 (mostly d), 10% on Zr1 (mostly d), 7% on Zr2 (mostly d) and 6% on Hf1 (mostly d), and 1% on the half of the atoms that is furthest from the defect.", "bonds_and_near_distances_that_change_most_Å_from_-2_to_-3": ["Zr1–C1 2.187 → 2.070", "Zr2–C1 2.213 → 2.113", "O12–Hf1 2.191 → 2.275", "Zr2–O11 2.199 → 2.280", "Hf1–C1 2.156 → 2.077", "Zr1–O10 2.076 → 2.150"], "columns": "atom | place at x = 0, in Å from the defect's middle | move to x = 1, in Å | moments at x = 0 and 1, in μB | Bader charges likewise", "nearest_atoms": ["C1 | 0.66 0.76 0.65 | -0.01 -0.03 0.00 | 0.54 0.00 | -1.51 -1.84", "La1 | -0.66 -0.76 -0.65 | -0.02 0.00 -0.03 | 0.13 0.00 | 2.11 2.09", "Hf1 | 2.03 1.62 -0.78 | -0.05 -0.03 0.08 | 0.04 0.00 | 2.65 2.60", "Zr1 | 1.72 -0.72 1.87 | -0.05 0.08 -0.04 | 0.07 0.00 | 2.58 2.49", "Zr2 | -0.97 1.67 1.83 | 0.10 -0.04 -0.03 | 0.04 0.00 | 2.61 2.54", "O1 | -1.58 -2.58 -1.60 | 0.00 -0.05 0.00 | 0.02 0.00 | -1.35 -1.36", "O2 | -2.19 0.41 0.64 | -0.01 0.00 0.00 | 0.00 0.00 | -1.37 -1.37", "O3 | 0.03 -1.83 1.36 | 0.01 -0.04 -0.04 | 0.00 0.00 | -1.34 -1.34", "O4 | 1.25 -1.84 -1.62 | -0.01 -0.02 -0.03 | 0.00 0.00 | -1.36 -1.36", "O5 | 0.58 0.75 -2.11 | -0.02 -0.01 -0.03 | 0.01 0.00 | -1.38 -1.38", "O6 | -2.31 0.41 -2.06 | -0.01 0.02 -0.01 | 0.00 0.00 | -1.38 -1.38", "O7 | 0.45 0.69 3.18 | -0.01 -0.02 0.05 | 0.03 0.00 | -1.38 -1.38", "O8 | 3.36 0.32 0.53 | 0.02 0.02 0.00 | 0.01 0.00 | -1.38 -1.38", "O9 | 2.58 2.68 1.07 | 0.07 0.07 -0.01 | 0.04 0.00 | -1.36 -1.37", "O10 | 2.59 -2.40 1.02 | 0.02 0.01 -0.02 | 0.00 0.00 | -1.38 -1.38", "O11 | -2.71 2.75 1.04 | 0.03 0.01 -0.03 | 0.00 0.00 | -1.36 -1.37", "O12 | 3.81 2.68 -1.50 | -0.01 0.01 -0.02 | 0.00 0.00 | -1.38 -1.38"]}, "curves_in_HSE06": {"columns": "x | Q in u½Å | the cell's energy in eV above its own minimum, of C_O–La_Hf(-2) | of C_O–La_Hf(-3). Brackets mark a point that the curve leaves out, as one charge's electrons are changing their state there or before it, and a dash one that wasn't obtained.", "points": ["-2.08 | -4.97 | 2.595 | (5.155)", "-1.52 | -3.62 | 1.395 | 3.600", "-0.98 | -2.35 | 0.594 | 2.317", "-0.47 | -1.12 | 0.136 | 1.310", "0.00 | 0.00 | 0.000 | 0.626", "0.25 | 0.60 | 0.040 | 0.358", "0.50 | 1.19 | 0.161 | 0.162", "0.75 | 1.79 | 0.365 | 0.041", "1.00 | 2.39 | 0.656 | 0.000", "1.46 | 3.49 | 1.428 | 0.148", "1.93 | 4.59 | 2.520 | 0.613", "2.38 | 5.68 | 3.918 | 1.414", "2.85 | 6.79 | (5.630) | 2.617"]}, "host_crystal": {"primitive_cell_Å": ["0.0000 5.0511 0.0000", "-0.0077 0.0000 5.0781", "5.2654 0.0000 -0.0080"], "supercell_matrix": [[-2, 1, -1], [1, -2, -1], [-1, -2, 1]], "nearest_image_Å": 12.5, "means_over_directions_in_r²SCAN": {"optical_permittivity": 4.88, "static_permittivity": 23.6, "mean_longitudinal_optical_phonon_meV": 83}, "masses_of_one_band_and_valley_in_HSE06": {"electron": {"density_of_states": 1.8, "harmonic_mean": 1.8}, "hole": {"density_of_states": 2.5, "harmonic_mean": 1.7}}}, "notes_on_the_results": {"notes_with_values_in_HSE06_unless_they_name_another_method": ["C_O–La_Hf(-2) is never the lowest charge (a negative U), by at least 0.05 eV: -1 and -3 are equal at 3.74 eV from the valence band's edge.", "In the search for starts this pair at -3 lay above its separated parts at every Fermi level, so there it isn't bound, and would last only while they can't move."]}, "run_times": ["HSE06 relaxation and search for lower electronic states in our DFT code, 3 runs (144 atoms): 29 to 35 s each on one H100.", "HSE06 in our DFT code: both charges' relaxations, the points of both curves, and the searches for lower electronic states (144 atoms): 247 s on one H100.", "HSE06 relaxation of the perfect supercell, and band edges in the primitive cell, in our DFT code (144 atoms): 24 s on one H200.", "HSE06 electron–phonon couplings with the band edges in our DFT code (144 atoms): 140 s on one H100.", "DD-r²SCAN in our DFT code: both charges' relaxations, the points of both curves, and the searches for lower electronic states (144 atoms): 285 s on one H100.", "DD-r²SCAN relaxation of the perfect supercell, and band edges in the primitive cell, in our DFT code (144 atoms): 24 s on one H200.", "HISS in our DFT code: both charges' relaxations, the points of both curves, and the searches for lower electronic states (144 atoms): 301 s on one H100.", "HISS relaxation of the perfect supercell, and band edges in the primitive cell, in our DFT code (144 atoms): 34 s on one H200.", "r²SCAN in our DFT code: both charges' relaxations, the points of both curves, and the searches for lower electronic states (144 atoms): 1,402 s on 32 vCPUs (AMD EPYC 9755).", "r²SCAN relaxation of the perfect supercell, and band edges in the primitive cell, in our DFT code (144 atoms): 17 s on 32 vCPUs (AMD EPYC)."]}